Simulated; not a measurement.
{"material": "I-42d SiO₂(100) on P-6m2 WC(11-20)", "what": "A dielectric film's permittivity, and the inverse capacitance of its ideal interface, calculated in r²SCAN+rVV10", "check_against_measurements": "The interface capacitance from this method failed its check against measurements, so it is only an ideal, abrupt interface's and shouldn't be taken for a real device's. On six measured capacitors it did worse than guessing, being about 60 m²/F too low for two of amorphous Al₂O₃, for which sapphire stood in, and from 7 too low to 9 too high for the others. The permittivities were far better than guessing, but also missed the bars that were set beforehand: the static one through a few crystals with soft modes, and the electronic one narrowly.", "cell": {"method": "Both lattices are from r²SCAN+rVV10 in VASP, and the electrode is strained to fit the film. This is the pair's smallest fit, whose faces needn't be those that would grow. The learned potential PET-MAD, with D3's dispersion, relaxed 32 placings and chose the endings and how the two lie. r²SCAN+rVV10 in our DFT code then relaxed the stack to 0.01 eV/Å, within any symmetry that it nearly had, and with the electrode's last 3 Å held where that potential left it. The DFT runs have no spin. It wasn't searched for unstable modes, and nothing tests whether the two would react.", "film": {"bulk_lattice_lengths_A": [4.886, 4.886, 7.298], "atoms": 108, "thickness_between_outer_atoms_A": 21.7, "plane_at_the_interface_before_relaxing": "2 O"}, "electrode": {"bulk_lattice_lengths_A": [2.905, 2.905, 2.833], "atoms": 70, "thickness_between_outer_atoms_A": 8.8, "plane_at_the_interface_before_relaxing": "5 W and 5 C", "strain_in_the_plane": "+3.0% and −2.9%"}, "shortest_distance_across": "1.82 Å, from the electrode's C to the film's Si"}, "definitions": "The permittivity is along the film's normal. For a film of thickness t, 1/C per area is t/(ε ε₀) plus this one interface's inverse capacitance, and a capacitor's other interface adds its own. t counts from where the film would begin if all its atoms had the density of its middle, and each Å by which that plane is moved into the film adds 11.29/ε m²/F. A negative value only means that the film acts thinner than t. The added oxide thickness is the same quantity in Å of SiO₂. The electrode's imperfect screening is included. A small part of that, the Fermi level's rise within its bands, was worked out from its levels outside the program. Here t counts from 0.72 Å above the electrode's highest atom. Our DFT code's own output counts t from the input's dielectric_boundary, midway between the two sides, and lacks that small part, so it prints another value.", "with_relaxed_ions": {"method": "r²SCAN+rVV10, on 5×2 k-points with 0.15 eV of Gaussian smearing. A charged sheet over the film draws in 3×10¹² electrons per cm², and the values come from a straight line through the potential's change in the film. The ions relax in its field, at 0 K, with the film free along its normal and in shear but clamped in its plane. Constant forces cancel those that the first relaxation left.", "program": "Our DFT code (PAW, 500 eV)", "known_error": "The permittivity was a median of 4% from measurements at room temperature, on 39 crystals, but four of the five measured above 30 came out 18 to 110% too high. The inverse capacitance failed its check, and in trials on about 40 stacks a thicker film, a tighter relaxation or an electrode's finer k-mesh moved it by up to 0.8 m²/F, but for one that then fell into another structure.", "warnings": ["Some of these results are doubtful; see the notes after them."], "errors_from_the_lines_bend_and_any_leak_alone": {"permittivity": 0.06, "inverse_capacitance_m2_per_F": 0.5}, "static_permittivity": 3.79, "inverse_interface_capacitance_m2_per_F": -1.9, "added_oxide_thickness_A": -0.6, "notes_on_the_results": {"warnings": ["The gate stack's results may be inaccurate because the permittivity varies by 1.6% near the middle of the film. Use a thicker film of one material."]}}, "with_frozen_ions": {"method": "r²SCAN+rVV10, on 5×2 k-points with 0.15 eV of Gaussian smearing. A charged sheet over the film draws in 3×10¹² electrons per cm², and the values come from a straight line through the potential's change in the film. The ions are frozen.", "program": "Our DFT code (PAW, 500 eV)", "known_error": "The permittivity was 5% too high on average, against 36 measured crystals. This inverse capacitance wasn't compared with measurements. A k-mesh twice as fine moved it by up to 0.3 m²/F on ten electrodes. VASP repeated it within 0.5 on five of the six stacks that had a value in both codes.", "errors_from_the_lines_bend_and_any_leak_alone": {"permittivity": 0.007, "inverse_capacitance_m2_per_F": 0.2}, "electronic_permittivity": 2.2, "inverse_interface_capacitance_m2_per_F": -1.8, "added_oxide_thickness_A": -0.6}, "bulk_crystal": {"method": "The dielectric response of the film's bulk crystal in r²SCAN+rVV10, along the film's normal, at 0 K and in a fixed cell", "program": "our DFT code", "known_error": "Against measurements, the electronic value was 5% too high on average (41 crystals). The static one was a median of 5% off (43), but up to 60% too high where a mode is soft, and over three times too high in rutile.", "pressure_at_this_lattice_GPa": -0.3, "static_permittivity": 3.75, "electronic_permittivity": 2.2}, "structure": {"about": "As relaxed above. The first 108 atoms are the film's.", "cell_in_the_plane_A": [[4.886, 0.0], [0.0, 14.596]], "symbols": "O O Si Si O O O O Si Si O O O O Si Si O O O O Si Si O O O O Si Si O O O O Si Si O O O O Si Si O O O O Si Si O O O O Si Si O O O O Si Si O O O O Si Si O O O O Si Si O O O O Si Si O O O O Si Si O O O O Si Si O O O O Si Si O O O O Si Si O O O O Si Si O O W C W C W C W C W C W C W C W C W C W C W C W C W C W C W C W C W C W C W C W C W C W C W C W C W C W C W C W C W C W C W C W C W C W C W C", "positions_A": "1.67 4.54 37.49; 3.67 6.45 36.87; 2.37 5.42 36.48; 4.80 14.38 35.93; 1.35 6.63 35.78; 4.39 1.01 35.03; 3.03 4.78 35.09; 1.30 2.83 34.40; 0.06 1.99 33.83; 2.50 3.82 33.93; 3.73 2.93 33.36; 1.92 4.71 32.71; 0.53 1.08 32.59; 3.71 6.50 31.95; 2.47 5.58 31.47; 4.91 7.41 31.37; 1.27 6.49 30.90; 4.38 0.96 30.12; 3.00 4.59 30.31; 1.20 2.83 29.50; 4.87 1.93 28.93; 2.44 3.76 29.04; 3.64 2.86 28.45; 1.91 4.80 27.93; 0.52 1.10 27.65; 3.62 6.60 27.04; 2.42 5.61 26.63; 0.07 0.08 26.47; 1.18 6.45 26.01; 4.47 0.89 25.16; 2.98 4.54 25.56; 1.31 2.76 24.56; 4.95 1.91 24.00; 2.53 3.76 24.22; 3.75 2.91 23.63; 2.12 4.88 23.13; 0.47 1.12 22.65; 4.21 6.00 21.87; 2.71 5.41 21.73; -0.11 0.20 21.44; 1.78 6.62 21.24; 4.55 1.06 20.10; 2.72 4.14 20.73; 1.55 2.54 18.97; 4.97 1.91 18.77; 2.60 3.74 19.17; 3.99 3.18 18.58; 2.20 5.14 18.43; 0.04 0.94 17.48; 3.95 6.88 17.33; 2.58 6.09 17.20; 0.09 14.22 16.52; 1.50 7.27 16.82; 2.57 5.25 15.83; 1.66 11.94 37.57; 3.72 13.74 36.84; 2.39 12.74 36.51; 4.75 7.06 35.93; 1.40 13.94 35.75; 4.33 8.26 34.99; 3.01 11.99 35.15; 1.23 10.12 34.41; 0.01 9.27 33.82; 2.45 11.09 33.96; 3.66 10.19 33.36; 1.89 12.04 32.77; 0.51 8.39 32.56; 3.67 13.83 31.98; 2.45 12.88 31.52; 4.90 0.11 31.40; 1.24 13.77 30.92; 4.39 8.23 30.08; 2.99 11.87 30.39; 1.25 10.09 29.52; 4.90 9.23 28.92; 2.46 11.06 29.10; 3.68 10.20 28.49; 1.93 12.11 28.00; 0.50 8.43 27.60; 3.76 13.76 27.03; 2.49 12.84 26.67; -0.02 7.44 26.44; 1.32 13.75 26.05; 4.37 8.25 25.13; 2.93 11.69 25.62; 1.19 10.09 24.43; 4.82 9.22 23.91; 2.43 11.09 24.21; 3.63 10.24 23.53; 1.98 12.37 23.33; 0.32 8.35 22.61; 3.39 14.12 21.91; 2.27 12.97 21.85; 0.30 7.22 21.46; 0.95 13.61 21.18; 4.75 7.85 20.04; 2.70 11.69 20.98; 0.54 10.41 20.00; 4.52 9.26 19.28; 2.05 10.90 19.74; 2.96 9.61 19.42; 2.06 11.93 18.51; 0.01 9.23 17.70; 4.14 13.05 17.31; 2.67 12.41 17.14; 0.01 8.01 16.59; 1.72 13.67 16.59; 2.50 11.34 15.96; 1.61 12.83 6.00; 0.18 14.29 6.03; 4.14 12.83 7.31; 2.52 14.29 7.33; 1.70 12.83 8.80; 0.06 14.29 8.80; 4.14 12.83 10.26; 2.50 14.29 10.25; 1.70 12.83 11.71; 0.05 14.29 11.72; 4.14 12.83 13.20; 2.49 14.27 13.19; 1.65 12.78 14.54; 0.06 14.34 14.70; 1.61 1.15 6.00; 0.18 2.61 6.03; 4.14 1.16 7.31; 2.52 2.61 7.33; 1.70 1.16 8.80; 0.06 2.62 8.80; 4.13 1.15 10.25; 2.50 2.61 10.24; 1.69 1.15 11.69; 0.06 2.62 11.68; 4.13 1.18 13.18; 2.50 2.63 13.11; 1.63 1.27 14.48; 0.15 2.63 14.46; 1.61 4.07 6.00; 0.18 5.53 6.03; 4.14 4.08 7.31; 2.52 5.53 7.33; 1.70 4.08 8.80; 0.06 5.53 8.80; 4.14 4.08 10.24; 2.51 5.54 10.24; 1.70 4.08 11.67; 0.07 5.55 11.69; 4.16 4.08 13.13; 2.53 5.56 13.11; 1.66 4.01 14.52; 0.21 5.52 14.42; 1.61 6.99 6.00; 0.18 8.45 6.03; 4.14 7.00 7.31; 2.52 8.45 7.33; 1.70 7.00 8.80; 0.06 8.45 8.80; 4.14 7.00 10.25; 2.50 8.46 10.26; 1.71 7.00 11.70; 0.06 8.46 11.73; 4.16 6.99 13.19; 2.49 8.45 13.22; 1.72 6.91 14.57; 0.12 8.42 14.78; 1.61 9.91 6.00; 0.18 11.37 6.03; 4.14 9.92 7.31; 2.52 11.37 7.33; 1.70 9.91 8.80; 0.06 11.37 8.80; 4.14 9.91 10.26; 2.50 11.37 10.26; 1.70 9.90 11.72; 0.06 11.37 11.71; 4.15 9.91 13.21; 2.52 11.37 13.14; 1.67 9.93 14.57; 0.16 11.37 14.49"}, "run_times": ["structure search with the learned potential PET-MAD and D3 (178 atoms): 589 s on 16 vCPUs (AMD EPYC).", "r²SCAN+rVV10 relaxation of the stack in our DFT code (178 atoms): 769 s on 32 vCPUs (AMD EPYC).", "r²SCAN+rVV10 gating of the stack with frozen ions in our DFT code (178 atoms): 657 s on 16 vCPUs (AMD EPYC).", "r²SCAN+rVV10 gating of the stack with relaxed ions in our DFT code (178 atoms): 2,703 s on 32 vCPUs (AMD EPYC).", "r²SCAN+rVV10 dielectric response of the bulk crystal in our DFT code (6 atoms): 30 s on 16 vCPUs (AMD EPYC)."]}